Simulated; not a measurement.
{"formula": "Sr2CrPt4Ga3", "space_group": "P-4m2", "property": "relaxed structure and formation energy", "method": {"name": "r²SCAN", "program": "our DFT code", "known_error": "On magnetic metals in our tests, it missed measured formation enthalpies by 0.08 eV per atom and volumes by 2% on average. Its competing phases and elements may have used any of our builds. Put on one zero, their energies agreed within 0.13 meV per atom in nine of ten, but about one magnetic run in fifty ended in another state."}, "notes": ["A learned potential took the relaxation's first steps, and DFT finished it. No distortion of lower symmetry was looked for, except any that an order of spins or orbitals brings, so the crystal may be unstable against one.", "The values with spin–orbit coupling rest on a further run, with no atom moved and the spins started along c. All the others leave it out. In our tests on six compounds, our DFT code and VASP differed by 0.01 eV per atom on average in the coupling's effect on the formation energy.", "The hull is built from a list of measured and predicted phases of these elements, in the same method. Most of those were relaxed by a learned potential and then loosely by DFT, which in a few left the potential's cell as it was.", "In our tests the cohesive energies of 22 transition metals missed by 0.4 eV per atom on average, and a compound carries its elements' errors in proportion.", "The states at the Fermi level are averaged over about 0.1 eV.", "A label such as Pt1 counts that element's sites, in the structure's order.", "Our list of phases has no other structure of this formula, so none was compared.", "r²SCAN puts the magnetic metals Cr, Fe and Co too low in energy beside many of their compounds, so one that has been made can seem unstable, most of all where that element is among its competing phases. In our tests, the formation energies of CoSb, Co₂P, Zr₂Co, HfCo₂, FeGe, FeSi and Cr₃Si lay about 0.1 to 0.2 eV per atom above measured ones, but those of Pt's alloys with Cr or Fe (CrPt₃, FePt, FePt₃ and Fe₃Pt) lay about as far below.", "r²SCAN can give a metal moments that are too large, or that the real one lacks, and can choose the wrong order."], "structure": {"cell": {"a": 4.238, "c": 10.896}, "sites": [["Sr", "2g", 0, 0.5, 0.2509], ["Cr", "1a", 0, 0, 0], ["Pt", "1c", 0.5, 0.5, 0.5], ["Pt", "1d", 0, 0, 0.5], ["Pt", "2g", 0, 0.5, 0.8621], ["Ga", "1b", 0.5, 0.5, 0], ["Ga", "2g", 0, 0.5, 0.6295]], "relaxed_in": "r²SCAN", "before_relaxation": {"source": "a calculated one from the Alexandria database", "space_group": "P-4m2", "cell": {"a": 4.222, "c": 11.204}, "sites": [["Sr", "2g", 0, 0.5, 0.2513], ["Cr", "1a", 0, 0, 0], ["Pt", "1c", 0.5, 0.5, 0.5], ["Pt", "1d", 0, 0, 0.5], ["Pt", "2g", 0, 0.5, 0.8601], ["Ga", "1b", 0.5, 0.5, 0], ["Ga", "2g", 0, 0.5, 0.6312]]}}, "values": {"formation_energy_eV_per_atom": -0.822, "energy_above_hull_meV_per_atom": 26, "cohesive_energy_eV_per_atom": 4.65, "band_gap_eV": 0.0, "states_at_fermi_level_per_eV_per_atom": 0.48, "unenhanced_sommerfeld_coefficient_mJ_per_K2_per_mol_of_atoms": 1.14, "density_g_per_cm3": 10.32, "volume_Å3_per_atom": 19.57, "magnetic_order": "antiferromagnetic", "kind_of_order_is_decided_in_this_method": true, "net_moment_μB_per_formula_unit": 0.0, "formation_energy_with_spin_orbit_eV_per_atom": -0.799, "band_gap_with_spin_orbit_eV": 0.0, "states_at_fermi_level_with_spin_orbit_per_eV_per_atom": 0.45, "dimensions_of_bonding": 3, "is_polar": false, "nearest_neighbours_Å": {"Pt–Ga": 2.53, "Cr–Pt": 2.6, "Sr–Pt": 3.24}, "neighbours": {"Sr": "8 Pt (4 at 3.24 and 4 at 3.44 Å), 6 Ga (4 at 3.27 and 2 at 3.46 Å) and 2 Cr at 3.46 Å", "Cr": "4 Pt at 2.60 Å, 4 Ga at 3.00 Å and 4 Sr at 3.46 Å [distorted cuboctahedron]", "Pt1 and Pt2": "4 Ga at 2.55 Å, 4 Pt at 3.00 Å and 4 Sr at 3.44 Å [distorted cuboctahedron]", "Pt3": "3 Ga (1 at 2.53 and 2 at 2.60 Å), 2 Cr at 2.60 Å and 4 Sr at 3.24 Å", "Ga1": "4 Pt at 2.60 Å, 4 Cr at 3.00 Å and 4 Sr at 3.46 Å [distorted cuboctahedron]", "Ga2": "5 Pt (1 at 2.53 and 4 at 2.55 Å) and 4 Sr at 3.27 Å"}, "lowest_mixture_of_other_formulas": [{"formula": "SrPt3Ga2", "space_group": "P6/mmm", "share_of_atoms": 0.4, "formation_energy_eV_per_atom": -0.947, "structure_is_by_analogy": true}, {"formula": "SrPt2Ga2", "space_group": "P4/nmm", "share_of_atoms": 0.333, "formation_energy_eV_per_atom": -0.935, "structure_is_from": "Alexandria"}, {"formula": "Sr2Pt2Ga", "space_group": "C2/c", "share_of_atoms": 0.167, "formation_energy_eV_per_atom": -0.946, "structure_is_by_analogy": true}, {"formula": "Cr", "share_of_atoms": 0.1}], "energy_above_that_mixture_meV_per_atom": 26}, "notes_on_the_results": {"notes": ["The formation energy is relative to fcc Sr (ferromagnetic in r²SCAN, unlike the real metal; the moments lower that metal by about 8 meV per Sr atom), antiferromagnetic bcc Cr, fcc Pt and α-Ga."]}, "run_times": {"relaxation_and_ground_state": ["The learned potential PET-OMat, first guess at the structure, which DFT may not use (10 atoms): 9 s on 4 vCPUs (Intel Xeon).", "Our DFT code, r²SCAN single point, 6 runs (10 atoms, spin-polarised): from 13 s (196 k-points, light settings) to 36 s (432 k-points) on 4 vCPUs (AMD EPYC), summing to 2.0 min.", "Our DFT code, r²SCAN single point, 6 runs (20 atoms, spin-polarised): from 16 s (98 k-points, light settings) to 41 s (216 k-points) on 16 vCPUs (AMD EPYC), summing to 2.6 min.", "Our DFT code, r²SCAN relaxation, 3 runs (spin-polarised): from 21 s (10 atoms, 196 k-points, 7 steps) to 35 s (10 atoms, 432 k-points, 5 steps) on 16 vCPUs (AMD EPYC), summing to 85 s.", "Our DFT code, r²SCAN single point with band energies (20 atoms, 216 k-points, bands at 65 k-points, spin-polarised): 94 s on 16 vCPUs (AMD EPYC).", "Our DFT code, r²SCAN single point with density of states (20 atoms, 75 k-points, 600-point k-mesh for the density of states, spin-polarised): 41 s on 16 vCPUs (AMD EPYC).", "Our DFT code, r²SCAN+SOC single point with density of states (20 atoms, 75 k-points, 600-point k-mesh for the density of states): 95 s on 16 vCPUs (AMD EPYC).", "Together these used 2.2 vCPU-hours."]}}